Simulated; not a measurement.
{"formula": "Hf2WGa2", "space_group": "P4/mbm", "property": "optical response and colour of a metal", "method": {"name": "r²SCAN", "program": "dft", "known_error": "In our tests on 21 metals, its reflectance near 633 nm missed the measured one by 4 percentage points in the median, but by 19 to 28 in copper, TiN and AuAl₂, and in an earlier test by 38 in VN."}, "notes": ["The spectrum is that of independent particles, without local fields or spin–orbit coupling. The free electrons' damping isn't calculated, but taken as 0.1 eV. The transitions between bands are smeared by 0.1 eV, and their lifetimes, which would smooth peaks and dips, are left out.", "A reflectance is a flat surface's at normal incidence, and the colour is that of its mirror reflection in daylight. They and ε are means over polarisations. The film is free-standing and has that mean ε, and the sunlight is AM1.5G. The sphere is far smaller than the wavelength, and a value for a range is a mean over photon energy. The dip is the lowest clear local minimum from 390 to 750 nm, and its place is only rough.", "The lowest plasmon is taken as the first energy at which ε₁ rises through zero with an ε₂ under 2, or under 5 if that zero is sharp. The strongest peak of energy loss can lie far higher. Over 8 eV ε₁ often grazes zero, so the plasmon can be many eV wide, and another zero could have counted. Its energy hasn't been tested against measurement."], "structure": {"cell": {"a": 6.9, "c": 3.663}, "sites": [["Hf", "4g", 0.1785, 0.6785, 0], ["W", "2b", 0, 0, 0.5], ["Ga", "4h", 0.3739, 0.8739, 0.5]], "relaxed_in": "r²SCAN", "starting_structure": "a calculated one from the Alexandria database"}, "values": {"unscreened_plasma_energy_of_free_electrons_eV": 4.27, "least_unscreened_plasma_energy_over_polarisations_eV": 3.92, "polarisation_of_plasmon_and_onset": "along c", "lowest_plasmon_eV": 18.44, "interband_onset_eV": null, "reflectance_percent": {"450 nm": 45, "550 nm": 42, "633 nm": 38, "650 nm": 38}, "permittivity_at_633_nm": {"ε1": 6.0, "ε2": 11}, "dip_in_reflectance": {"wavelength_nm": 650, "reflectance_percent": 37}, "interband_ε2": {"0.5 eV": 27, "0.75 eV": 31, "1 eV": 23, "1.25 eV": 22, "1.5 eV": 19, "2 eV": 11, "3 eV": 15, "5 eV": 7.9}, "colour_CIELAB": {"L*": 71, "a*": -3, "b*": -4, "C*": 5}, "sunlight_absorbed_by_an_opaque_piece_percent": 49, "daylight_through_a_10_nm_film_percent": 31, "width_of_hyperbolic_range_eV": 0.0, "absorption_of_a_small_sphere_in_water_um2_per_um3": {"400 to 700 nm": 12, "700 to 1350 nm": 7.2}, "mean_interband_ε2_from_800_to_2500_nm": 25}, "ground_state": {"method": "r²SCAN", "program": "dft", "energy_above_hull_meV_per_atom": 84, "magnetic_order": "none"}, "notes_on_the_results": {"notes": ["The free electrons' plasma energy is 4.27 eV (3.9 across c and 4.9 along c). The plasmon is given for light polarised along c, where the crystal conducts best. That polarisation's ε₁ first rises through zero at 1.25 eV, but with an ε₂ of 17 that is too damped to count as a plasmon. The lowest zero that is sharp, or has little loss, is the plasmon at 18.44 eV.", "Up to 8 eV, the mean ε₂ of the transitions between bands has local peaks of 31 at 0.7 eV, 16 at 3.4 eV and 12 at 6.8 eV. For light polarised along c, the ε₂ of the transitions between bands is already over 1 at 0.3 eV, the lowest energy that is looked at, so no onset is given. A clear window, in which it stays under 1 just above the plasmon, is looked for only where the plasmon lies under 5 eV.", "At 633 nm, depending on the polarisation, it reflects 39% across c and 36% along c, a contrast of 3 points.", "Between 0.5 and 5 eV, a small sphere of it in water absorbs with its most prominent peak at 1.80 eV, where its cross-section for each volume is 14 μm² per μm³ and ε is 1.4 + 11i for the polarisation that absorbs most. By 5 eV that cross-section has risen further, to 46. The sphere's plasmon needs ε₁ near −3.5 and a small ε₂.", "From 5.96 eV to 6.84 eV, ε₁ is negative for one polarisation and positive for another, and that is the widest of several such stretches. But to count as hyperbolic it has to be larger in size than ε₂ in both, and no such range is 0.05 eV wide. Within that stretch it comes nearest at 6.73 eV, where ε is 1.4 + 13i across c and −0.89 + 8.6i along c."]}, "run_times": {"this_property": ["r²SCAN single point with independent-particle optics (10 atoms, 350 k-points, 175-point k-mesh for the optics, 176 bands, k·p interpolation between the k-points): 2.4 min on 4 vCPUs (Intel Xeon)."]}}